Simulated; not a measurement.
{"formula": "C10H8N6O4Tl2", "space_group": "P2_1/c", "property": "band gap under pressure", "method": {"name": "r²SCAN+rVV10, from cells of slightly less and more volume with the shape and atoms relaxed, at 0 K", "program": "dft", "known_error": "In our tests of r²SCAN on nine mostly stiff crystals without moments, the gap's dE/d ln V was on average 1.0 eV from the measured one and its dE/dP 7 meV per GPa, though a soft crystal's error per GPa can be many times that."}, "notes": ["The slopes leave out spin–orbit coupling, which can change them.", "The remaining notes are on the crystal's structure and ground state.", "The gap in r²SCAN+rVV10 is typically 20 to 30% too narrow, by our tests."], "structure": {"cell": {"a": 4.263, "b": 13.618, "c": 11.711, "beta": 102.07}, "sites": [["Tl", "4e", 0.2305, 0.1406, 0.4631], ["C", "4e", 0.0629, 0.7108, 0.7811], ["C", "4e", 0.2259, 0.6283, 0.7459], ["C", "4e", 0.3385, 0.6446, 0.6362], ["C", "4e", 0.4272, 0.0984, 0.0275], ["C", "4e", 0.4294, 0.5252, 0.378], ["O", "4e", 0.136, 0.5468, 0.901], ["O", "4e", 0.2854, 0.7282, 0.5924], ["N", "4e", 0.0795, 0.2245, 0.19], ["N", "4e", 0.2519, 0.5464, 0.8074], ["N", "4e", 0.4837, 0.5749, 0.5833], ["H", "4e", 0.1657, 0.098, 0.0149], ["H", "4e", 0.1673, 0.5314, 0.3594], ["H", "4e", 0.4869, 0.0414, 0.2014], ["H", "4e", 0.4857, 0.6712, 0.4451]], "relaxed_in": "r²SCAN+rVV10", "starting_structure": "a measured one from the Crystallography Open Database"}, "values": {"gap_slope_with_pressure_meV_per_GPa": -74.9, "gap_slope_with_log_volume_eV": 1.42, "least_direct_gap_slope_with_log_volume_eV": 1.42, "hydrostatic_bulk_modulus_GPa": 18.9}, "ground_state": {"method": "r²SCAN+rVV10", "program": "dft", "energy_above_hull_meV_per_atom": 363, "band_gap_eV": 2.15, "band_gap_with_spin_orbit_eV": 2.16, "magnetic_order": "none"}, "notes_on_the_results": {"notes": ["With 2% less and more volume (steps of 0.02 in ln V), and the shape and atoms relaxed, the pressure changes by +0.41 and −0.35 GPa, which is a bulk modulus of 18.9 GPa. Each 1% of volume changes a by 0.45%, b by 0.03% and c by 0.36%, and the angles too.", "The r²SCAN+rVV10 gap changes by −29 meV when squeezed and by +28 meV when stretched, so dE/d ln V is 1.42 eV and dE/dP is −74.9 meV per GPa.", "The least direct gap changes by −28 meV when squeezed and by +28 meV when stretched, so its dE/d ln V is 1.42 eV and its dE/dP is −75.0 meV per GPa."]}, "run_times": {"this_property": ["r²SCAN+rVV10 relaxation in a fixed cell, 9 runs (60 atoms, 56 k-points): from 21 s (1 step) to 75 s (8 steps) on 16 vCPUs (AMD EPYC), summing to 8.2 min.", "r²SCAN+rVV10 single point with band energies, 3 runs (60 atoms, 20 k-points, bands at 30 k-points): 15 to 18 s each on 16 vCPUs (AMD EPYC), summing to 50 s.", "Together these used 2.4 vCPU-hours."]}}